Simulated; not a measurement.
{"formula": "C13H19N3S2", "space_group": "P-1", "property": "effective masses", "method": {"name": "r²SCAN+rVV10 without spin–orbit coupling or phonons, as the bare bands' conductivity masses, averaged over each edge's carriers at 300 K", "program": "The DFT code and BoltzTraP2 26.3.1"}, "notes": ["A carrier's mass is the harmonic mean over directions.", "The distance to the next band is the least at one k-point, among the states within 0.1 eV of the edge.", "A density-of-states mass gives the effective density of states at 300 K, and can lie under the conductivity mass where a band isn't parabolic.", "Coordinates of k are in the reciprocal axes of the conventional cell.", "The remaining notes are on the crystal's structure and ground state.", "In a crystal of molecules, the gap in r²SCAN+rVV10 was typically 35 to 45% narrower than by G₀W₀ in our tests."], "values": {"electron_mass_mₑ": 5.9, "electron_masses_by_direction_mₑ": {"at 2° from the normal to the bc plane": 3.4, "along c": 7.0, "at 3° from b": 14}, "electron_density_of_states_mass_mₑ": 4.9, "effective_density_of_conduction_states_at_300_K_per_cm3": 2.7e+20, "conduction_bottom_at": "zone-boundary point k = (0, 0.5, −0.5)", "distance_to_the_next_conduction_band_eV": 0.02, "hole_mass_mₑ": 3.3, "hole_masses_by_direction_mₑ": {"at 5° from [10−1]": 1.4, "at 14° from [1−10]": 8.0, "at 21° from [110]": 22}, "hole_density_of_states_mass_mₑ": 6.0, "effective_density_of_valence_states_at_300_K_per_cm3": 3.6e+20, "valence_top_at": "near k = (0.29, 0.37, 0.34)", "distance_to_the_next_valence_band_eV": 0.01}, "structure": {"cell": {"a": 6.749, "b": 8.091, "c": 13.707, "alpha": 89.09, "beta": 84.86, "gamma": 70.16}, "sites": [["C", "2i", 0.0039, 0.2445, 0.086], ["C", "2i", 0.0646, 0.2615, 0.9889], ["C", "2i", 0.0951, 0.1851, 0.2588], ["C", "2i", 0.1382, 0.1741, 0.7399], ["C", "2i", 0.1499, 0.2075, 0.1573], ["C", "2i", 0.184, 0.3234, 0.7886], ["C", "2i", 0.2771, 0.2437, 0.957], ["C", "2i", 0.2646, 0.3679, 0.4689], ["C", "2i", 0.3036, 0.7896, 0.5566], ["C", "2i", 0.3612, 0.1857, 0.1255], ["C", "2i", 0.4239, 0.2037, 0.0289], ["C", "2i", 0.4191, 0.5705, 0.1548], ["C", "2i", 0.4484, 0.7457, 0.1713], ["H", "2i", -0.0159, 0.9133, 0.578], ["H", "2i", 0.04, 0.42, 0.8231], ["H", "2i", 0.0523, 0.7124, 0.0636], ["H", "2i", 0.0209, 0.2242, 0.6868], ["H", "2i", 0.0778, 0.0981, 0.794], ["H", "2i", 0.1593, 0.742, 0.8917], ["H", "2i", 0.1276, 0.443, 0.4309], ["H", "2i", 0.2268, 0.1354, 0.3048], ["H", "2i", 0.2496, 0.3948, 0.7337], ["H", "2i", 0.2821, 0.0846, 0.7009], ["H", "2i", 0.253, 0.2414, 0.4915], ["H", "2i", 0.2774, 0.4422, 0.5322], ["H", "2i", 0.2676, 0.5695, 0.1895], ["H", "2i", 0.3343, 0.8524, 0.1349], ["H", "2i", 0.4777, 0.1551, 0.1789], ["H", "2i", 0.4574, 0.5354, 0.8131], ["H", "2i", 0.4222, 0.7796, 0.2493], ["H", "2i", 0.4262, 0.5408, 0.077], ["H", "2i", 0.4115, 0.8143, 0.9916], ["N", "2i", 0.098, 0.7819, 0.7037], ["N", "2i", 0.1151, 0.8274, 0.6078], ["N", "2i", 0.3375, 0.2613, 0.8611], ["S", "2i", 0.3264, 0.8581, 0.4415], ["S", "2i", 0.4859, 0.3382, 0.3795]], "relaxed_in": "r²SCAN+rVV10", "starting_structure": "a measured one from the Crystallography Open Database"}, "ground_state": {"method": "r²SCAN+rVV10", "program": "dft", "energy_above_hull_meV_per_atom": 178, "magnetic_order": "none"}, "notes_on_the_results": {"notes": ["The remaining notes are on the crystal's structure and ground state.", "Its volume ends 7% smaller than in the measured structure from which it began. The calculation leaves out thermal and zero-point expansion."], "on_the_method": {"known_error": "We have no test on crystals of molecules or on bands as narrow as its electrons' and holes', whose masses depend strongly on the functional, and whose real carriers often hop as small polarons."}}, "run_times": {"this_property": ["r²SCAN+rVV10 single point with band energies, 6 runs (74 atoms, 18 k-points): from 7 s (bands at 1 k-point) to 98 s (bands at 270 k-points) on 16 vCPUs, summing to 4.0 min.", "BoltzTraP2, band interpolation and Boltzmann transport (74 atoms, 4 bands, 575 irreducible k-points): 4 s on 4 vCPUs (Intel Xeon).", "Together these used 64 vCPU-minutes."]}}